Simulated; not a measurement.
{"formula": "LiMgAlF6", "space_group": "P321", "property": "lattice thermal conductivity", "of": {"temperature_K": 300}, "method": {"name": "the phonons' Boltzmann equation with three-phonon, four-phonon and isotope scattering, and wave-like tunnelling between branches, on forces from r²SCAN", "program": "The DFT code, phono3py 4.13 and FourPhonon 1.3, with our own scripts for the force constants", "known_error": "In our test of r²SCAN near 300 K on 44 crystals that are bonded in three dimensions, it lay typically 13% above single crystals' measured values and 50% above polycrystals', and one in ten was off by a factor of 2."}, "notes": ["The crystal is taken as perfectly ordered, and any mixing of its elements on one kind of site, as in a solid solution, would usually lower the conductivity, and greatly if their masses differ widely.", "The conductivity is a mean over directions, for the perfect lattice as it is at 0 K, whether or not that survives to this temperature.", "The force constants were fitted to the forces in 52 randomly displaced supercells, with Born charges found by perturbation theory with r²SCAN.", "The strongest bonds set the cubic forces' share, which says little of a loosely held atom.", "The carriers' medians are weighted by the heat that each mode carries, and that of the free path needn't be the product of the other two. These medians follow whichever modes still carry the heat, so more scattering can raise them.", "Branches are counted from the lowest at each wavevector.", "The phonons' mesh has 225 wavevectors, and a listed mode's share of the heat is that of all its equivalent wavevectors together. The modes nearest Γ also stand for the longer waves that the mesh misses, so their shares, and those of the lowest frequencies, depend on the mesh.", "Tunnelling between branches is in the conductivity, and is left out of the shares of the heat and of the medians.", "An element's sites are numbered in the order in which the structure lists them.", "Wavevectors q are in the reciprocal axes of the conventional cell.", "The remaining notes are on the crystal's structure and ground state.", "The gap of a halide in r²SCAN is typically 25 to 35% too narrow, by our tests."], "structure": {"cell": {"a": 8.298, "c": 4.508}, "sites": [["Li", "3e", 0.298, 0, 0], ["Mg", "3f", 0.6404, 0, 0.5], ["Al", "1b", 0, 0, 0.5], ["Al", "2d", "1/3", "2/3", 0.0048], ["F", "6g", 0.0959, 0.8862, 0.2801], ["F", "6g", 0.1268, 0.5516, 0.2332], ["F", "6g", 0.2189, 0.7595, 0.7784]], "relaxed_in": "r²SCAN", "starting_structure": "a calculated one from the Materials Project"}, "values": {"conductivity_W_per_m_K": 5.8, "conductivity_by_axis_W_per_m_K": {"a": 5.8, "b": 5.8, "c": 5.8}, "isotopically_pure_conductivity_W_per_m_K": 5.8, "conductivity_in_100_nm_grains_W_per_m_K": 4.5, "conductivity_by_axis_within_one_100_nm_grain_W_per_m_K": {"a": 4.4, "b": 4.4, "c": 4.6}, "frequency_below_which_heat_is_carried_in_100_nm_grains_cm-1": {"50%": 89, "90%": 231}, "percent_of_heat_by_the_lowest_three_branches_in_100_nm_grains": 68, "lattice_thermal_diffusivity_mm2_per_s": 1.8, "isochoric_heat_capacity_MJ_per_m3_K": 3.23, "heat_carriers": {"median_free_path_nm": 25, "median_speed_km_per_s": 3.6, "median_lifetime_ps": 5.9, "percent_of_heat_capacity_that_carries_half_the_heat": 0.85}, "frequency_below_which_heat_is_carried_cm-1": {"50%": 80, "90%": 186}, "percent_of_heat_by_frequency_cm-1": {"0 to 50": 22, "50 to 100": 42, "100 to 150": 25, "150 to 200": 3, "200 to 250": 3, "250 to 300": 2, "over 300": 4}, "percent_of_heat_by_branch": {"1": 30, "2": 23, "3": 23, "4": 5, "5": 3, "6": 3, "7 to 81": 14}, "modes_that_carry_the_most_heat": [{"branch": 3, "at": "q = (1/5, 0, 0)", "equivalent_wavevectors": 6, "frequency_cm-1": 65, "speed_km_per_s": 6.8, "lifetime_ps": 9.9, "percent_of_heat": 7.1}, {"branch": 1, "at": "q = (1/5, 0, 0)", "equivalent_wavevectors": 6, "frequency_cm-1": 37, "speed_km_per_s": 4.1, "lifetime_ps": 22, "percent_of_heat": 5.7}, {"branch": 1, "at": "q = (0, 1/5, 1/9)", "equivalent_wavevectors": 6, "frequency_cm-1": 46, "speed_km_per_s": 3.7, "lifetime_ps": 25, "percent_of_heat": 4.5}, {"branch": 1, "at": "q = (1/5, 0, 1/9)", "equivalent_wavevectors": 6, "frequency_cm-1": 44, "speed_km_per_s": 3.5, "lifetime_ps": 23, "percent_of_heat": 3.7}, {"branch": 2, "at": "q = (1/5, 0, 0)", "equivalent_wavevectors": 6, "frequency_cm-1": 38, "speed_km_per_s": 4.0, "lifetime_ps": 14, "percent_of_heat": 3.5}, {"branch": 3, "at": "q = (0, 0, 1/9)", "equivalent_wavevectors": 2, "frequency_cm-1": 52, "speed_km_per_s": 6.1, "lifetime_ps": 17, "percent_of_heat": 3.1}, {"branch": 2, "at": "q = (0, 1/5, 1/9)", "equivalent_wavevectors": 6, "frequency_cm-1": 53, "speed_km_per_s": 4.2, "lifetime_ps": 13, "percent_of_heat": 2.9}, {"branch": 3, "at": "q = (1/5, 0, 1/9)", "equivalent_wavevectors": 6, "frequency_cm-1": 86, "speed_km_per_s": 6.5, "lifetime_ps": 5.2, "percent_of_heat": 2.8}], "heat_capacity_weighted_anharmonic_linewidth_percent_of_frequency": 2.0, "cubic_forces_at_classical_thermal_displacements_percent_of_harmonic": 16, "four_phonon_percent_of_heat_carrying_phonons_scattering": 6, "tunnelling_percent_of_conductivity": 15}, "ground_state": {"method": "r²SCAN", "program": "dft", "energy_above_hull_meV_per_atom": 0, "magnetic_order": "none"}, "notes_on_the_results": {"notes": ["The conductivity would be 5% higher without four-phonon scattering, and unchanged in the relaxation-time approximation.", "Our own correction for the longest sound waves, which phono3py's mesh samples poorly, gives 14% of the conductivity.", "The grains' walls are taken to scatter every phonon. The conductivity in grains includes 0.89 W/(m K) of tunnelling, which was calculated again with the walls' scattering added to the modes' widths. The values by axis within one grain include tunnelling.", "Tunnelling isn't calculated again for the mean values without four-phonon scattering and with one isotope of each element, but is held at 0.89 W/(m K).", "By the fitted force constants, the lowest optical mode at Γ is 125 cm⁻¹, with 79% of its kinetic energy on F (53% on F1 and 15% on F2) and 19% on Al (13% on Al1); and the lowest mode of the waves that double the cell, at M, is 86 cm⁻¹, with 69% of its kinetic energy on F (24% on F3 and 23% on F1), 16% on Al (11% on Al2) and 12% on Mg. A mode can be low because its atoms are heavy, so these shares needn't show which atom is held most loosely.", "A separate calculation of its harmonic spectrum, by frozen waves, found no imaginary mode at its own wavevectors."]}, "run_times": {"this_property": ["Drawing of randomly displaced supercells: 2 s on 4 vCPUs (AMD EPYC).", "r²SCAN single point, 54 runs: from 6 s (135 atoms, 2 k-points) to 21 s (135 atoms, 2×2×2 k-mesh) on 16 vCPUs, summing to 9.8 min.", "r²SCAN single point, 2 runs (108 atoms, 2 k-points): 20 to 21 s each on 4 vCPUs (AMD EPYC).", "r²SCAN DFPT permittivity and Born charges with their ground state (27 atoms, 36 k-points, further k-points of its own for the field's response): 14 s on 16 vCPUs (AMD EPYC).", "phono3py and FourPhonon, phonon Boltzmann transport with three-phonon scattering and randomly sampled four-phonon processes, after a fit of force constants to given forces (27 atoms, 225 three-phonon q-points): 5.0 min on 16 vCPUs (AMD EPYC).", "Together these used 4.1 vCPU-hours."]}}